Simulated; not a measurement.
{"formula": "BiRhO3", "space_group": "Cmcm", "property": "spin–orbit splittings at the band edges", "method": {"name": "r²SCAN with spin–orbit coupling", "program": "dft", "known_error": "In our tests on 11 semiconductors with no atom heavier than tellurium, r²SCAN's split-off energies were typically 5% under the measured ones (in Carrier and Wei, arXiv:cond-mat/0403409), while its gaps are usually too narrow, and its spin splittings have had only one test against measurement (Sakano et al., arXiv:1205.3005)."}, "notes": ["The bands, and so the gap, were made self-consistent with spin–orbit coupling, with no atom moved.", "The crystal has an inversion, which with time reversal keeps every level twofold, so no band's spins are split.", "Coordinates of k are in the reciprocal axes of the conventional cell."], "caution": "The crystal's structure or ground state is in some doubt; see the notes after the results.", "structure": {"cell": {"a": 3.274, "b": 9.931, "c": 7.494}, "sites": [["Bi", "4c", 0, 0.2615, 0.25], ["Rh", "4a", 0, 0, 0], ["O", "4c", 0, 0.9196, 0.25], ["O", "8f", 0, 0.3715, 0.5292]], "relaxed_in": "r²SCAN", "starting_structure": "a guess, made by putting other elements into another crystal's structure, and relaxing or resizing it with learned potentials"}, "values": {"r²SCAN_gap_without_the_coupling_eV": 0.78, "r²SCAN_gap_with_the_coupling_eV": 0.78, "valence_top_at": "near k = (0.38, 0, 0)", "conduction_bottom_at": "near k = (0.34, 0.99, 0.23)", "valence_spin_splitting_meV": 0, "valence_spin_splitting_coefficient_α_eV_Å": 0, "conduction_spin_splitting_meV": 0, "conduction_spin_splitting_coefficient_α_eV_Å": 0}, "measured": ["Measured on BiRhO3 (Pnma): band gap 1.3 eV (powder, diffuse reflectance)."], "ground_state": {"method": "r²SCAN", "program": "dft", "energy_above_hull_meV_per_atom": 1, "magnetic_order": "none"}, "notes_on_the_results": {"notes": ["Without the coupling, neither edge is a threefold level that lies clear of the other bands, so no split-off energy is given.", "The remaining notes are on the crystal's structure and ground state.", "In our tests on compounds of Rh, Ir, Pd, Pt or Au with oxygen or a halogen, so narrow a gap in r²SCAN was typically 45 to 65% narrower than HSE06's, which may itself be too wide."]}, "run_times": {"this_property": ["r²SCAN+SOC single point with band energies (10 atoms, 144 k-points, with a search for the band edges over many further k-points): 11 s on 16 vCPUs (AMD EPYC)."]}}